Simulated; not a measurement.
{"formula": "Ni3C", "space_group": "R-3c", "property": "electron–phonon coupling and superconductivity", "method": {"name": "Harmonic phonons and their coupling to the electrons by linear response in r²SCAN, without spin–orbit coupling, and then the isotropic Eliashberg equations, with an assumed μ* of 0.13, the conventional value (arXiv:cond-mat/9604124), which we take at the phonons' root mean square energy", "program": "dft", "known_error": "In our tests on 39 superconductors it gave 0.3 to 5.5 times the measured transition temperature, and typically 1.3 times, on 20 its λ was typically 1.5 times the value inferred from experiment, and a few metals that hardly superconduct, or don't, got transitions of up to 12 K."}, "notes": ["The mesh of phonons stands for a supercell 11 Å wide. The electrons' smearing of 0.4 eV, with which the phonons were calculated, can hide a weak charge-density wave. For the sums over the Fermi surface, the phonons and their coupling were interpolated onto a much denser mesh.", "In our test, V and two compounds of Ni got three to five times their measured transitions, and other crystals that are rich in V, Cr or Ni may too.", "A transition temperature of zero means that none was found down to 0.1 K.", "Our own script gets the gap at 0 K, which is Δ and not 2Δ, from the isotropic transition by Mitrović's fit, the coherence length from that gap, and the penetration depth from λ and the plasma energy, as means over directions for a crystal without defects."], "caution": "Some of these results are doubtful; see the notes after them.", "structure": {"cell": {"a": 4.552, "c": 12.815}, "sites": [["Ni", "18e", 0.3274, 0, 0.25], ["C", "6b", 0, 0, 0]], "relaxed_in": "r²SCAN", "starting_structure": "a calculated one from the Materials Project"}, "values": {"electron_phonon_coupling_lambda": 0.36, "lambda_by_the_element_that_moves": {"Ni": 0.32, "C": 0.04}, "three_lowest_branches_share_of_lambda_percent": 30, "most_strongly_coupled_share_of_the_zone_that_gives_half_of_lambda_percent": 46, "superconducting_temperature_K": 0.15, "superconducting_temperature_at_other_mu_star_K": {"0.10": 0.43, "0.16": 0}, "superconducting_temperature_anisotropic_K": 0.17, "superconducting_temperature_by_mcmillans_formula_K": 0.16, "superconducting_temperature_by_allen_and_dynes_formula_K": 0.16, "superconducting_gap_meV": 0.023, "london_penetration_depth_nm": 62, "coherence_length_nm": 1800, "sommerfeld_coefficient_with_phonon_enhancement_mJ_per_K2_per_mol_of_formula_units": 8.7, "states_of_both_spins_at_fermi_level_per_eV_per_atom": 0.68, "plasma_energy_eV": 3.7, "root_mean_square_fermi_speed_1e6_m_per_s": 0.27, "coupling_weighted_logarithmic_mean_phonon_energy_meV": 20, "coupling_weighted_root_mean_square_phonon_energy_meV": 31, "lambda_times_mean_square_phonon_energy_meV2": 340, "phonon_energy_below_which_half_of_lambda_lies_meV": 18, "highest_phonon_energy_meV": 87}, "ground_state": {"method": "r²SCAN", "program": "dft", "energy_above_hull_meV_per_atom": 76, "magnetic_order": "none"}, "notes_on_the_results": {"notes": ["The anisotropic transition temperature is from equations that let the gap vary over the Fermi surface, and follow the density of states away from the Fermi level. At a quarter of that temperature, the middle 90% of the states at the Fermi level have gaps of 0.019 to 0.033 meV, a spread of 57% of their mean. With a transition under 1 K, that spread is unsure, and isn't among the values.", "With an eighth of the points on the mesh for the Fermi surface, λ comes out within 1%, and the transition within 0.1 K. The full mesh's density of states is within 3% of the converged one. The phonons' own mesh wasn't refined. At q = (0, 0, 1.5) and q = (0.5, 0, 0.5) in the reciprocal axes of the cell that is given, where a distortion would double the primitive cell, the phonons are merely interpolated, so an instability there could be missed."]}, "run_times": {"this_property": ["r²SCAN single point, 2 runs (8 atoms): 7 s (5×5×5 k-mesh) and 15 s (11×11×11 k-mesh) on 4 vCPUs (AMD EPYC).", "r²SCAN relaxation (8 atoms, 448 k-points, 3 steps): 11 s on 4 vCPUs (AMD EPYC).", "r²SCAN DFPT electron–phonon coupling with its ground state, Boltzmann resistivity and Eliashberg equations (8 atoms, 432 k-points, 16-point q-mesh, 8,192-point fine k- and q-mesh): 2.0 h on 60 vCPUs (Intel Xeon).", "Together these used 122 vCPU-hours."]}}